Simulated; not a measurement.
{"material": "Tl(0001) on MgO(110) (rock salt structure)", "family": "metal films on oxides and halides", "design": {"metal": "Tl(0001)", "substrate": "MgO(110)"}, "interface": "Tl(0001) on MgO(110) (rock salt structure)", "metal_structure": "hcp", "model": "A clean film on a clean face, at 0 K. It is strained to a common cell with at least six of its atoms to a layer, and never to a smaller one or a multiple of that, even where the two lattices match, so it usually meets the face at many different sites. The work of adhesion is the work to part them, or twice the metal's surface energy if that is less. The contact angle follows from it by the Young–Dupré equation.", "method": "r²SCAN+rVV10 with PAW at 450 eV, in the DFT code. The learned potential PET-MAD searched for the face's reconstruction and the film's placing, and DFT relaxed the lowest that it found, with the ceramic's lower half held and the film's outer layers rigid. There is no dipole correction. Each material's crystal and surface energy, and an insulator's band edges, were calculated once beforehand, and aren't among this design's timed runs.", "check_against_measurements": {"summary": "The work of adhesion was compared with published wetting, mostly read at second hand (Harding 1970, Ogino 1973, Li 1992, Gladkikh 2015, and others). Nearly all is of liquid drops, whose works were divided by 0.78, the median ratio of the liquids' measured tensions to the calculated surface energies. On 46 pairs, changes were 0.73 J/m² off, against 0.84 for predicting none, but changes of substrate alone were no better than predicting none, and Fe, Co and Ni on silica came out about 1 J/m² too low. So the least change is supported only for a change of metal. A single contact angle, fitted to all pairs, does better, at 0.60. Pairs that reacted in the laboratory were left out, though some are allowed here, such as Ti on MgO. The angle was not scored, and the height and the barrier are unchecked. Three pairs that were found later, on Y₂O₃ and BaTiO₃, were missed by 0.4 to 0.6 J/m², and leave those figures nearly as they are. Only 16 of the listed crystals were compared, so the rest are unchecked, as are films of Sb, Bi and compounds.", "properties": {"work of adhesion": {"bar": "missed, with an error in a change of 0.73 J/m² where at most 0.45 was allowed, and 73% of signs right where 80% were needed", "least_change_taken_as_resolved": "0.8 J/m²"}}, "failed": {"a work of adhesion's change between two substrates": "an error in a change of 0.68 J/m², against a bar of 0.45 and 0.60 for predicting no change"}}, "work_of_adhesion_J_per_m2": 0.9, "work_to_part_J_per_m2": 0.9, "work_to_part_before_sides_relax_J_per_m2": 0.99, "work_to_part_by_PET_MAD_J_per_m2": 0.66, "given_back_as_sides_relax_J_per_m2": {"film": 0.06, "ceramic": 0.03}, "contact_angle_degrees": 22, "metal_surface_energy_J_per_m2": 0.47, "ceramic_surface_energy_mean_of_both_faces_J_per_m2": 2.67, "first_layer_above_highest_ceramic_atom_angstrom": 2.52, "first_layer_to_nearest_ceramic_atom": {"Tl–O": {"least_angstrom": 2.61, "mean_angstrom": 3.11, "film_atoms": 7, "film_atoms_near_the_least": 3, "near_means_within_angstrom": 0.35}, "Tl–Mg": {"least_angstrom": 3.16, "mean_angstrom": 3.23, "film_atoms": 7, "film_atoms_near_the_least": 7, "near_means_within_angstrom": 0.35}}, "in_the_top_angstrom_of_a_cell_of_the_bare_face": "1 O and 1 Mg", "area_angstrom2": 74.7, "film_principal_strains": [0.0306, -0.0182], "angle_as_laid_between_film_shortest_in_plane_bond_and_face_shortest_repeat_degrees": 31.2, "k_mesh": [5, 2, 1], "electron_barrier_with_HSE06_edges_eV": 3.04, "ceramic_HSE06_gap_on_its_mesh_eV": 6.61, "barrier_range_over_the_middle_atoms_eV": 0.23, "barrier_definition": "The bulk's HSE06 conduction edge, lined up on the electrostatic potential at the slab's middle atoms, less the slab's r²SCAN+rVV10 Fermi level. The range is the span of those atoms' line-ups. That span is between single sites of a thin, relaxed slab, and isn't the mean's error. In 173 test designs the innermost atoms alone moved the mean by at most about 0.25 eV.", "bulk_HSE06_and_r2SCAN_edges_seconds_on_16_CPUs": 3, "structure_relaxed_by_PET_MAD": {"cell_angstrom": [[-5.933, 0.0, 0.0], [-2.966, -12.586, 0.0], [0.0, 0.0, 29.326]], "elements": ["O", "O", "O", "O", "O", "O", "Mg", "Mg", "Mg", "Mg", "Mg", "Mg", "O", "O", "O", "O", "O", "O", "Mg", "Mg", "Mg", "Mg", "Mg", "Mg", "O", "O", "O", "O", "O", "O", "Mg", "Mg", "Mg", "Mg", "Mg", "Mg", "O", "O", "O", "O", "O", "O", "Mg", "Mg", "Mg", "Mg", "Mg", "Mg", "O", "O", "O", "O", "O", "O", "Mg", "Mg", "Mg", "Mg", "Mg", "Mg", "O", "O", "O", "O", "O", "O", "Mg", "Mg", "Mg", "Mg", "Mg", "Mg", "Tl", "Tl", "Tl", "Tl", "Tl", "Tl", "Tl", "Tl", "Tl", "Tl", "Tl", "Tl", "Tl", "Tl", "Tl", "Tl", "Tl", "Tl", "Tl", "Tl", "Tl", "Tl", "Tl", "Tl", "Tl", "Tl", "Tl", "Tl"], "positions_angstrom": [[-5.936, -6.29, 5.5], [-5.936, -2.095, 5.5], [-2.969, -6.29, 5.5], [-2.969, -2.095, 5.5], [-5.936, -10.486, 5.5], [-2.969, -10.486, 5.5], [-5.935, -8.391, 5.569], [-5.935, -4.196, 5.569], [-2.969, -8.391, 5.569], [-2.969, -4.196, 5.569], [-2.969, -0.0, 5.569], [-0.002, -0.0, 5.569], [-4.452, -8.39, 6.916], [-4.452, -4.195, 6.916], [-7.418, -8.39, 6.916], [-1.485, -4.195, 6.916], [-4.452, -12.585, 6.916], [-7.418, -12.585, 6.916], [-4.451, -6.293, 6.87], [-4.451, -2.098, 6.87], [-1.484, -6.293, 6.87], [-1.484, -2.098, 6.87], [-4.451, -10.488, 6.87], [-7.417, -10.488, 6.87], [-5.933, -6.293, 8.44], [-5.933, -2.098, 8.44], [-2.966, -6.293, 8.44], [-2.966, -2.098, 8.44], [-5.933, -10.488, 8.44], [-2.966, -10.488, 8.44], [-5.933, -8.39, 8.44], [-5.933, -4.195, 8.44], [-2.966, -8.39, 8.44], [-2.966, -4.195, 8.44], [-2.966, 0.0, 8.44], [0.0, 0.0, 8.44], [-4.447, -8.39, 9.895], [-4.448, -4.196, 9.898], [-7.415, -8.389, 9.898], [-1.481, -4.195, 9.896], [-1.48, 0.001, 9.892], [-4.45, 0.0, 9.894], [-4.448, -6.293, 9.892], [-4.448, -2.1, 9.889], [-1.481, -6.292, 9.893], [-1.481, -2.1, 9.885], [-4.447, -10.486, 9.884], [-7.414, -10.486, 9.888], [-5.928, -6.286, 11.428], [-5.927, -2.093, 11.42], [-2.961, -6.299, 11.429], [-2.963, -2.096, 11.415], [-5.929, -10.488, 11.414], [-2.96, -10.49, 11.418], [-5.927, -8.391, 11.435], [-5.926, -4.196, 11.461], [-2.959, -8.389, 11.46], [-2.961, -4.194, 11.441], [-2.96, 0.0, 11.423], [0.007, 0.001, 11.448], [-4.459, -8.4, 12.819], [-4.428, -4.19, 12.825], [-7.39, -8.395, 12.822], [-1.49, -4.186, 12.822], [-4.46, -12.583, 12.81], [-7.388, -12.584, 12.814], [-4.442, -6.292, 12.818], [-4.454, -2.087, 12.804], [-1.478, -6.292, 12.819], [-1.47, -2.087, 12.795], [-4.436, -10.495, 12.793], [-7.421, -10.494, 12.801], [-5.926, -8.678, 15.021], [-8.883, -7.116, 15.703], [-5.916, -5.272, 15.602], [-5.936, -12.554, 15.006], [-8.856, -10.657, 15.72], [-11.857, -16.376, 15.054], [-8.864, -14.383, 15.718], [-7.855, -8.881, 18.332], [-4.931, -7.164, 18.34], [-7.863, -5.255, 18.346], [-7.905, -12.518, 18.308], [-10.948, -10.721, 18.218], [-7.834, -16.151, 18.327], [-10.932, -14.29, 18.233], [-5.608, -8.908, 21.068], [-8.574, -7.11, 21.068], [-5.608, -5.312, 21.068], [-5.608, -12.504, 21.068], [-8.574, -10.706, 21.068], [-11.54, -16.1, 21.068], [-8.574, -14.302, 21.068], [-7.585, -8.908, 23.826], [-4.619, -7.11, 23.826], [-7.585, -5.312, 23.826], [-7.585, -12.504, 23.826], [-10.552, -10.706, 23.826], [-7.585, -16.1, 23.826], [-10.552, -14.302, 23.826]]}, "structure_relaxed_by_DFT": {"cell_angstrom": [[-5.933, 0.0, 0.0], [-2.966, -12.586, 0.0], [0.0, 0.0, 29.326]], "elements": ["O", "O", "O", "O", "O", "O", "Mg", "Mg", "Mg", "Mg", "Mg", "Mg", "O", "O", "O", "O", "O", "O", "Mg", "Mg", "Mg", "Mg", "Mg", "Mg", "O", "O", "O", "O", "O", "O", "Mg", "Mg", "Mg", "Mg", "Mg", "Mg", "O", "O", "O", "O", "O", "O", "Mg", "Mg", "Mg", "Mg", "Mg", "Mg", "O", "O", "O", "O", "O", "O", "Mg", "Mg", "Mg", "Mg", "Mg", "Mg", "O", "O", "O", "O", "O", "O", "Mg", "Mg", "Mg", "Mg", "Mg", "Mg", "Tl", "Tl", "Tl", "Tl", "Tl", "Tl", "Tl", "Tl", "Tl", "Tl", "Tl", "Tl", "Tl", "Tl", "Tl", "Tl", "Tl", "Tl", "Tl", "Tl", "Tl", "Tl", "Tl", "Tl", "Tl", "Tl", "Tl", "Tl"], "positions_angstrom": [[-5.936, -6.29, 5.5], [-5.936, -2.095, 5.5], [-2.969, -6.29, 5.5], [-2.969, -2.095, 5.5], [-5.936, -10.486, 5.5], [-2.969, -10.486, 5.5], [-5.935, -8.391, 5.569], [-5.935, -4.196, 5.569], [-2.969, -8.391, 5.569], [-2.969, -4.196, 5.569], [-2.969, -0.0, 5.569], [-0.002, -0.0, 5.569], [-4.452, -8.39, 6.916], [-4.452, -4.195, 6.916], [-7.418, -8.39, 6.916], [-1.485, -4.195, 6.916], [-4.452, -12.585, 6.916], [-7.418, -12.585, 6.916], [-4.451, -6.293, 6.87], [-4.451, -2.098, 6.87], [-1.484, -6.293, 6.87], [-1.484, -2.098, 6.87], [-4.451, -10.488, 6.87], [-7.417, -10.488, 6.87], [-5.933, -6.293, 8.44], [-5.933, -2.098, 8.44], [-2.966, -6.293, 8.44], [-2.966, -2.098, 8.44], [-5.933, -10.488, 8.44], [-2.966, -10.488, 8.44], [-5.933, -8.39, 8.44], [-5.933, -4.195, 8.44], [-2.966, -8.39, 8.44], [-2.966, -4.195, 8.44], [-2.966, 0.0, 8.44], [0.0, 0.0, 8.44], [-4.446, -8.39, 9.898], [-4.447, -4.196, 9.898], [-7.414, -8.39, 9.896], [-1.48, -4.195, 9.898], [-1.478, 0.0, 9.895], [-4.448, 0.0, 9.894], [-4.447, -6.292, 9.888], [-4.447, -2.099, 9.886], [-1.48, -6.292, 9.888], [-1.48, -2.099, 9.885], [-4.446, -10.487, 9.885], [-7.413, -10.486, 9.885], [-5.924, -6.287, 11.422], [-5.925, -2.095, 11.419], [-2.957, -6.298, 11.424], [-2.958, -2.097, 11.413], [-5.924, -10.487, 11.412], [-2.959, -10.488, 11.418], [-5.924, -8.39, 11.425], [-5.924, -4.195, 11.455], [-2.956, -8.389, 11.454], [-2.958, -4.195, 11.43], [-2.958, 0.001, 11.417], [0.01, 0.001, 11.449], [-4.455, -8.389, 12.817], [-4.424, -4.192, 12.818], [-7.388, -8.395, 12.814], [-1.486, -4.194, 12.821], [-4.457, -12.584, 12.81], [-7.385, -12.584, 12.807], [-4.438, -6.289, 12.8], [-4.447, -2.091, 12.793], [-1.472, -6.296, 12.803], [-1.467, -2.09, 12.79], [-4.432, -10.493, 12.789], [-7.414, -10.492, 12.792], [-5.883, -8.7, 14.994], [-8.8, -7.209, 15.564], [-5.851, -5.221, 15.491], [-5.907, -12.558, 14.977], [-8.836, -10.722, 15.682], [-11.82, -16.377, 15.026], [-8.838, -14.298, 15.664], [-7.891, -8.888, 18.197], [-5.003, -7.131, 18.127], [-7.936, -5.26, 18.143], [-7.932, -12.5, 18.192], [-11.016, -10.7, 18.042], [-7.884, -16.109, 18.18], [-11.004, -14.285, 18.049], [-5.664, -8.926, 20.775], [-8.63, -7.128, 20.775], [-5.664, -5.33, 20.775], [-5.664, -12.522, 20.775], [-8.63, -10.724, 20.775], [-11.597, -16.118, 20.775], [-8.63, -14.32, 20.775], [-7.642, -8.926, 23.533], [-4.675, -7.128, 23.533], [-7.642, -5.33, 23.533], [-7.642, -12.522, 23.533], [-10.608, -10.724, 23.533], [-7.642, -16.118, 23.533], [-10.608, -14.32, 23.533]]}, "run_times": ["search of a film's placings with PET-MAD (100 atoms): 39 s on 16 vCPUs (AMD EPYC).", "r²SCAN+rVV10 relaxation of a slab, 5 runs (28 to 100 atoms): 41 to 196 s each on 16 vCPUs (AMD EPYC, Intel Xeon).", "r²SCAN+rVV10 levels of a slab (100 atoms): 62 s on 16 vCPUs (AMD EPYC)."]}